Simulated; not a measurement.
{"formula": "CuMn2Br6", "space_group": "Ibam", "property": "relaxed structure and formation energy", "method": {"name": "r²SCAN+U+rVV10 (U = 1.7 eV on Mn)", "program": "dft", "known_error": "On oxides and halides with a U in our tests, it missed measured formation enthalpies by 0.03 eV per atom and volumes by 2% on average. Its competing phases and elements may have used any of our builds. Put on one zero, their energies agreed within 0.13 meV per atom in nine of ten, but about one magnetic run in fifty ended in another state."}, "notes": ["A learned potential took the relaxation's first steps, and DFT finished it. No distortion of lower symmetry was looked for, except any that an order of spins or orbitals brings, so the crystal may be unstable against one.", "The hull is built from a list of measured and predicted phases of these elements, in the same method. Most of those were relaxed by a learned potential and then loosely by DFT, which in a few left the potential's cell as it was.", "The energies of the metals with a U, and of O₂, F₂ and Cl₂, each have a shift that is fitted to measured formation enthalpies.", "A label such as Br1 counts that element's sites, in the structure's order.", "The formation energy is relative to fcc Cu, Mn's fitted energy and solid Br₂.", "Our list of phases has no other structure of this formula, so none was compared.", "r²SCAN binds monovalent Cu in halides too weakly against divalent Cu and the metal, by 0.3 to 0.5 eV for each Cu atom in our tests against measurement. So it makes the real CuCl, CuBr and CuI unstable, and halides with less Cu too stable.", "Its gap is called direct or indirect in the zone of the magnetic cell, which is twice as large as the crystal's primitive cell and folds its bands.", "r²SCAN+U+rVV10 can choose the wrong magnetic order, or give one to a crystal that really has none."], "caution": "Some of these results are doubtful; see the notes after them.", "values": {"formation_energy_eV_per_atom": -0.874, "energy_above_hull_meV_per_atom": 106, "band_gap_eV": 0.5, "gap_is_direct": false, "least_direct_gap_eV": 0.63, "density_g_per_cm3": 4.05, "volume_Å3_per_atom": 29.77, "magnetic_order": "antiferromagnetic", "kind_of_order_is_decided_in_this_method": true, "net_moment_μB_per_formula_unit": 0.0, "dimensions_of_bonding": 3, "is_polar": false, "nearest_neighbours_Å": {"Cu–Br": 2.39, "Mn–Br": 2.51}, "neighbours": {"Cu": "4 Br at 2.39 Å [CuBr₄, with angles of 95, 101 and 136°]", "Mn": "4 Br (3 at 2.51 and 1 at 2.53 Å) [MnBr₄ tetrahedron, angles 102 to 120°]", "Br1": "2 Mn at 2.51 and 2.53 Å (99° apart)", "Br2": "1 Cu at 2.39 Å and 1 Mn at 2.51 Å (Cu–Br–Mn 105°)"}, "shortest_distances_of_other_pairs_Å": {"Mn–Mn": 3.83, "Cu–Mn": 3.89}, "lowest_mixture_of_other_formulas": [{"formula": "MnBr2", "space_group": "P-3m1", "share_of_atoms": 0.667, "formation_energy_eV_per_atom": -1.259, "structure_is_from": "the Materials Project"}, {"formula": "CuBr2", "space_group": "C2/m", "share_of_atoms": 0.333, "formation_energy_eV_per_atom": -0.422, "structure_is_from": "the Materials Project"}], "energy_above_that_mixture_meV_per_atom": 106}, "structure": {"cell": {"a": 6.631, "b": 13.614, "c": 11.873}, "sites": [["Cu", "4a", 0, 0, 0.25], ["Mn", "8j", 0.0857, 0.1796, 0], ["Br", "8j", 0.2138, 0.355, 0], ["Br", "16k", 0.2434, 0.1117, 0.1753]], "relaxed_in": "r²SCAN+U+rVV10 (U = 1.7 eV on Mn)", "before_relaxation": {"source": "a calculated one from the Alexandria database", "space_group": "C2/c", "cell": {"a": 13.923, "b": 15.18, "c": 6.807, "beta": 119}, "sites": [["Cu", "4e", 0, 0.2478, 0.25], ["Mn", "8f", 0.2488, 0.4207, 0.3978], ["Br", "8f", 0.0863, 0.1501, 0.5715], ["Br", "8f", 0.0885, 0.3444, 0.1026], ["Br", "8f", 0.2458, 0.4242, 0.7637]]}}, "notes_on_the_results": {"notes": ["The crystal's relaxation moved far from the starting structure.", "The crystal's relaxation began in space group C2/c with 18 atoms in the primitive cell, and ended within 0.03 Å of the higher symmetry of space group Ibam.", "Through its 4 Br, Cu shares corners with 4 Mn. Through its 4 Br, Mn shares corners with 2 Cu and 2 Mn (Mn–Br–Mn 99°).", "Occupations of the d shells' natural orbitals, out of 1 for each spin, with U = 1.7 eV on Mn: Mn, majority 1.00 × 2, 0.99 × 3 and minority 0.09, 0.08, 0.07, 0.04, 0.03.", "The crystal has moments on Cu, which has no U, and in our tests on such compounds the gap in r²SCAN+U+rVV10 was typically a third of HSE06's."]}, "run_times": {"relaxation_and_ground_state": ["The learned potential PET-OMat, first guess at the structure, which DFT may not use (18 atoms): 4 s on 4 vCPUs (AMD EPYC).", "r²SCAN+U+rVV10 single point, 33 runs (spin-polarised): from 11 s (18 atoms, 18 k-points) to 50 s (36 atoms, 24 k-points, light settings) on 16 vCPUs, summing to 15 min.", "r²SCAN+U+rVV10 search for the lowest filling of the orbitals (18 atoms, 9 k-points, spin-polarised, light settings): 65 s on 4 vCPUs (Intel Xeon).", "r²SCAN+U+rVV10 relaxation, 5 runs (spin-polarised): from 16 s (18 atoms, 45 k-points, 2 steps) to 75 s (36 atoms, 24 k-points, 6 steps) on 16 vCPUs, summing to 4.2 min.", "r²SCAN+U+rVV10 single point, 2 runs (18 atoms, spin-polarised, light settings): 51 s (72 k-points) and 55 s (45 k-points) on 16 vCPUs (Intel Xeon).", "r²SCAN+U+rVV10 single point with band energies, 2 runs (36 atoms, 40 k-points, spin-polarised): 58 s (bands at 34 k-points) and 2.5 min (bands at 75 k-points) on 16 vCPUs (Intel Xeon).", "Together these used 6.4 vCPU-hours."]}}